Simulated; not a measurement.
{"material": "amorphous SiO₂/largely crystalline HfO₂ with an oxide layer of 75% Sr and 25% Te", "family": "dipole layers between amorphous silica and largely crystalline hafnia", "design": {"dopant": "Te", "codopant": "Sr", "share": 75}, "added_cations_1e14_per_cm2": {"Sr": 5.44, "Te": 1.81}, "method": "Learned potentials made this structure. NEP89 quenched the two films, and PET-MAD relaxed them, and then, with every mass set to 25 u, melted the middle of the stack at 5000 K, held it at 3200 K for 4.5 ps, cooled it to 1400 K in 9 ps and then to 100 K, and relaxed it. r²SCAN at 500 eV (PAW, Γ point, dipole correction) then relaxed it for up to 12 steps, towards 0.12 eV/Å. Atoms tagged 0 stayed where the potentials put them, and those tagged 2 moved as one body. The undoped stacks' and crystalline oxides' values were calculated beforehand in the DFT code, with the same PAW files. A threshold shift is the vacuum step of a blank, which is the same stack with a layer of HfO₂, less this stack's.", "check_against_measurements": "This method missed its check: for six elements, differences between mean shifts were 0.32 V off, where 0.25 was allowed and predicting no change gives 0.44. That supports a large change's direction, and not its size. The other quantities are unchecked. Measured with Sr alone, in other stacks: the most negative of five caps of unknown dose (Kirsch et al., Applied Physics Letters, 2008), whose shifts were 0.25 to 0.6 V in size (Sivasubramani et al., VLSI Symposium 2007). No measured shift was compared for Te.", "limits": "There is no silicon channel, gate metal or fixed charge, and the layer was put at the interface by hand. The potentials have no explicit long-range electrostatics. PET-MAD's energies favour large dipoles more than r²SCAN's do, so it probably exaggerates differences between layers. The slab's free faces can set its gap. The melt's height is fixed by an assumed volume for each oxide, which the added thickness mostly repeats.", "note": "This is one small glass. Its step scatters from glass to glass by 0.6 to 1.2 V, depending on the layer, so only the mean of many is a prediction. A state's shares are as the DFT code divides it among the atoms, and another division would give other shares.", "zero_of_the_shifts": "The blank only adds HfO₂ to HfO₂, which should shift nothing, yet its vacuum step lies 0.26 ± 0.05 V from that of the stack with no layer, for an unknown cause. So the zero of these shifts is unsure by about that much, and those from the blank were mostly more negative than the measured ones.", "threshold_shift_of_all_cells_V": {"mean": -1.175, "standard_error": 0.09, "cells": 128, "mean_from_the_stack_with_no_layer": -0.911}, "r2SCAN": {"vacuum_step_hafnia_less_silica_eV": -0.16, "slab_gap_eV": 3.757, "highest_filled_state_shares": {"O": 0.95, "Si": 0.0, "Hf": 0.05, "Te": 0.0, "Sr": 0.0}, "lowest_empty_state_shares": {"O": 0.5, "Si": 0.02, "Hf": 0.04, "Te": 0.4, "Sr": 0.03}, "threshold_shift_V": -1.466, "largest_force_left_eV_per_angstrom": 1.561, "dopants": {"Sr": {"effective_coordination_number": 5.35, "oxygen_bond_angstrom": 2.534, "share_of_its_oxygens_on_Si": 0.39, "share_of_its_oxygens_on_Hf": 0.68}, "Te": {"effective_coordination_number": 2.87, "oxygen_bond_angstrom": 1.881, "share_of_its_oxygens_on_Si": 0.17, "share_of_its_oxygens_on_Hf": 0.5}}, "Si_O_Si_bridges": 43, "oxygens_on_one_Si": 10, "O_O_bonds": 0}, "structure_from_the_learned_potentials": {"cell_angstrom": [10.5, 10.5, 30.0], "elements": "O O O Si O Si Si Si O O O O O O Si O Si Si O O O O O O Si O Si O O Si Si Si O Si O O O Si Si O O O O O O O O Si O O O Si O Si O O O O O O Si O Si O Si O Si O Si O Si O O O O O O O Hf O O O O O O Hf Hf Hf O Hf O Hf O O Hf O O O O O O O O O O Hf O O Hf O O O O Hf O Hf Hf O O O O Hf O Hf O O Hf O O O Hf Hf O O Hf Hf Hf Hf O Hf Hf O O Hf O O O Te O Te O Sr Sr O O O O Sr Sr Sr Sr O", "tags": "101000111111111001111000110001010101111100111011101011100000001001110000112112112122122211111222121211211222112211112222212112211111212222212221111111111111111111", "positions_angstrom": [[3.858, 8.636, 10.616], [4.009, 0.845, 6.028], [8.686, 0.554, 11.488], [4.506, 9.771, 6.143], [3.148, 3.468, 6.495], [2.521, 4.906, 7.092], [3.764, 4.751, 9.927], [8.362, 3.051, 9.182], [6.285, 2.36, 18.97], [3.794, 6.088, 10.802], [6.057, 4.381, 12.428], [1.476, 1.389, 14.433], [10.411, 6.626, 12.519], [10.377, 9.249, 12.403], [3.065, 2.121, 11.495], [4.399, 2.02, 8.388], [7.486, 9.611, 6.334], [5.522, 2.799, 9.267], [3.018, 3.462, 10.563], [9.755, 2.428, 13.052], [7.77, 8.84, 12.662], [7.993, 0.663, 6.193], [10.472, 0.589, 6.577], [8.596, 8.468, 5.92], [6.165, 8.578, 12.847], [5.924, 7.384, 11.719], [9.773, 7.464, 6.476], [3.448, 8.718, 5.432], [9.188, 4.302, 8.605], [0.054, 0.75, 17.673], [3.411, 1.947, 7.09], [8.922, 9.49, 11.72], [0.634, 7.739, 5.586], [8.51, 2.018, 12.095], [2.069, 1.305, 7.749], [3.526, 0.722, 10.811], [5.903, 7.987, 14.285], [0.834, 7.932, 12.0], [4.588, 10.041, 10.983], [5.741, 2.141, 10.742], [2.666, 6.396, 6.384], [0.243, 10.16, 8.973], [8.946, 8.72, 10.28], [5.284, 4.343, 9.67], [9.388, 1.297, 16.739], [9.349, 5.873, 6.403], [5.866, 10.005, 9.968], [0.886, 2.367, 13.271], [0.892, 7.907, 10.367], [8.902, 1.745, 8.471], [6.9, 2.988, 8.503], [9.834, 4.478, 7.117], [7.092, 2.088, 12.91], [5.757, 2.845, 12.247], [8.468, 3.09, 10.82], [1.863, 9.152, 7.272], [10.144, 7.732, 8.053], [6.03, 9.548, 5.561], [9.42, 3.087, 6.311], [0.948, 4.583, 7.266], [9.185, 1.55, 6.871], [3.348, 5.159, 8.449], [4.795, 7.314, 10.528], [7.209, 9.273, 7.897], [2.166, 7.961, 6.157], [5.238, 9.874, 12.48], [10.321, 8.634, 9.376], [9.481, 5.21, 14.659], [1.078, 0.036, 7.633], [4.611, 9.432, 7.741], [5.838, 8.989, 8.695], [5.655, 7.423, 9.084], [3.641, 1.324, 16.378], [9.82, 5.964, 18.349], [1.57, 4.356, 24.516], [2.057, 3.84, 16.409], [3.612, 6.333, 15.739], [4.009, 0.847, 24.566], [3.252, 10.379, 17.692], [8.292, 0.932, 20.329], [1.605, 2.609, 22.559], [3.692, 8.984, 16.359], [1.569, 0.856, 24.512], [6.822, 7.85, 24.517], [0.325, 0.814, 21.004], [5.447, 4.35, 23.043], [0.198, 4.352, 23.04], [8.115, 6.099, 24.14], [2.789, 3.738, 20.332], [6.148, 7.969, 19.153], [2.552, 9.028, 19.319], [6.387, 4.678, 18.545], [6.32, 5.758, 16.378], [4.012, 4.349, 24.567], [5.446, 0.848, 23.044], [9.259, 0.852, 24.568], [4.865, 3.617, 15.236], [1.607, 9.6, 22.558], [1.309, 10.415, 17.013], [9.262, 4.351, 24.566], [0.354, 7.632, 15.387], [4.911, 8.052, 20.861], [9.578, 2.604, 22.75], [2.125, 7.962, 12.881], [0.065, 4.278, 20.866], [8.113, 9.598, 24.142], [9.583, 9.604, 22.753], [4.33, 2.598, 22.753], [9.373, 9.726, 20.483], [7.732, 8.964, 19.735], [6.857, 6.101, 22.557], [9.581, 6.101, 22.747], [7.267, 6.291, 19.519], [4.384, 2.632, 19.882], [8.245, 4.03, 19.553], [7.396, 2.578, 20.578], [8.112, 2.601, 24.143], [4.331, 9.598, 22.75], [6.858, 9.595, 22.559], [6.821, 4.353, 24.513], [1.571, 7.849, 24.51], [3.002, 2.722, 15.148], [1.608, 6.097, 22.554], [3.293, 5.212, 17.294], [10.14, 7.758, 20.785], [4.332, 6.098, 22.75], [0.196, 0.854, 23.043], [2.979, 1.153, 19.567], [4.908, 6.422, 18.333], [4.522, 3.859, 18.207], [3.877, 9.84, 20.535], [1.164, 2.576, 20.359], [9.263, 7.849, 24.563], [5.188, 0.988, 21.006], [0.198, 7.85, 23.038], [5.45, 7.848, 23.043], [2.862, 6.098, 24.139], [2.861, 2.6, 24.142], [4.011, 7.848, 24.567], [9.246, 5.86, 20.11], [2.863, 9.597, 24.141], [6.855, 2.599, 22.56], [6.818, 0.849, 24.513], [5.128, 7.588, 16.089], [2.038, 6.041, 18.412], [5.646, 4.087, 20.772], [4.18, 2.396, 12.728], [6.63, 4.251, 15.293], [1.531, 1.815, 11.871], [0.638, 6.08, 14.365], [9.956, 10.029, 18.608], [0.691, 7.912, 17.913], [7.365, 0.341, 17.884], [4.982, 9.894, 18.851], [7.339, 3.554, 16.905], [0.551, 2.096, 18.511], [6.492, 8.494, 17.238], [3.077, 6.248, 20.491], [1.86, 9.498, 14.685], [8.027, 5.743, 12.423], [9.928, 3.833, 17.055], [1.666, 3.714, 13.653]]}, "structure_after_r2SCAN": {"cell_angstrom": [10.5, 10.5, 30.0], "elements": "O O O Si O Si Si Si O O O O O O Si O Si Si O O O O O O Si O Si O O Si Si Si O Si O O O Si Si O O O O O O O O Si O O O Si O Si O O O O O O Si O Si O Si O Si O Si O Si O O O O O O O Hf O O O O O O Hf Hf Hf O Hf O Hf O O Hf O O O O O O O O O O Hf O O Hf O O O O Hf O Hf Hf O O O O Hf O Hf O O Hf O O O Hf Hf O O Hf Hf Hf Hf O Hf Hf O O Hf O O O Te O Te O Sr Sr O O O O Sr Sr Sr Sr O", "tags": "101000111111111001111000110001010101111100111011101011100000001001110000112112112122122211111222121211211222112211112222212112211111212222212221111111111111111111", "positions_angstrom": [[3.744, 8.722, 10.482], [4.009, 0.845, 6.028], [8.654, 0.604, 11.439], [4.506, 9.771, 6.143], [3.148, 3.468, 6.495], [2.521, 4.906, 7.092], [3.686, 4.757, 9.961], [8.356, 3.058, 9.183], [5.262, 2.309, 18.969], [3.721, 6.142, 10.766], [5.991, 4.387, 12.42], [1.079, 1.438, 14.755], [10.172, 6.601, 12.62], [10.14, 9.208, 12.458], [3.006, 2.177, 11.566], [4.399, 2.02, 8.388], [7.486, 9.611, 6.334], [5.513, 2.804, 9.271], [2.865, 3.526, 10.63], [9.69, 2.448, 13.06], [7.537, 8.991, 12.615], [7.993, 0.663, 6.193], [10.472, 0.589, 6.577], [8.596, 8.468, 5.92], [5.916, 8.826, 12.824], [5.69, 7.535, 11.794], [9.773, 7.464, 6.476], [3.448, 8.718, 5.432], [9.188, 4.302, 8.605], [-0.93, 0.728, 17.808], [3.411, 1.947, 7.09], [8.752, 9.534, 11.682], [0.634, 7.739, 5.586], [8.467, 2.056, 12.087], [2.069, 1.305, 7.749], [3.383, 0.849, 10.694], [5.535, 8.486, 14.305], [0.627, 7.882, 12.102], [4.442, 10.16, 10.838], [5.772, 2.116, 10.712], [2.666, 6.396, 6.384], [0.243, 10.16, 8.973], [8.841, 8.778, 10.236], [5.201, 4.312, 9.736], [8.407, 1.3, 16.872], [9.349, 5.873, 6.403], [5.792, 10.057, 9.912], [0.774, 2.398, 13.468], [0.734, 7.886, 10.46], [8.902, 1.745, 8.471], [6.89, 3.044, 8.508], [9.834, 4.478, 7.117], [7.059, 2.101, 12.898], [5.746, 2.845, 12.213], [8.444, 3.103, 10.805], [1.863, 9.152, 7.272], [10.144, 7.732, 8.053], [6.03, 9.548, 5.561], [9.42, 3.087, 6.311], [0.948, 4.583, 7.266], [9.185, 1.55, 6.871], [3.348, 5.159, 8.449], [4.686, 7.392, 10.499], [7.209, 9.273, 7.897], [2.166, 7.961, 6.157], [5.039, 10.096, 12.345], [10.258, 8.645, 9.398], [9.039, 5.155, 14.692], [1.078, 0.036, 7.633], [4.611, 9.432, 7.741], [5.838, 8.989, 8.695], [5.655, 7.423, 9.084], [2.582, 1.682, 17.491], [8.866, 5.798, 18.648], [0.468, 4.298, 24.705], [1.135, 4.188, 16.58], [2.772, 6.806, 15.926], [2.907, 0.789, 24.754], [2.247, 10.254, 17.911], [7.228, 0.852, 20.486], [0.503, 2.552, 22.748], [3.043, 9.488, 16.264], [0.467, 0.798, 24.701], [5.719, 7.793, 24.705], [-0.786, 0.744, 21.188], [4.344, 4.292, 23.231], [-0.904, 4.295, 23.229], [7.012, 6.042, 24.329], [1.744, 3.619, 20.254], [5.152, 7.946, 19.343], [1.574, 9.007, 19.426], [5.335, 4.659, 19.012], [5.455, 6.138, 15.702], [2.909, 4.291, 24.755], [4.344, 0.791, 23.232], [8.157, 0.794, 24.757], [4.03, 3.619, 15.533], [0.505, 9.543, 22.747], [0.334, 10.4, 17.124], [8.16, 4.293, 24.755], [-0.324, 7.561, 15.483], [3.882, 7.981, 21.026], [8.476, 2.546, 22.939], [1.88, 8.014, 13.027], [-0.912, 4.22, 21.075], [7.011, 9.541, 24.33], [8.481, 9.546, 22.941], [3.228, 2.541, 22.942], [8.366, 9.685, 20.658], [6.75, 8.952, 19.803], [5.754, 6.044, 22.746], [8.479, 6.044, 22.936], [6.312, 6.308, 19.803], [3.228, 2.468, 19.562], [7.096, 3.95, 20.069], [6.13, 2.346, 20.758], [7.01, 2.543, 24.332], [3.229, 9.54, 22.939], [5.755, 9.538, 22.748], [5.719, 4.295, 24.702], [0.469, 7.792, 24.699], [2.233, 2.826, 15.804], [0.505, 6.04, 22.743], [2.478, 5.584, 17.438], [9.072, 7.705, 20.976], [3.229, 6.041, 22.939], [-0.907, 0.797, 23.232], [1.814, 1.006, 20.007], [4.119, 6.331, 18.534], [3.516, 3.986, 18.183], [2.86, 9.8, 20.742], [0.15, 2.472, 20.559], [8.161, 7.791, 24.752], [4.199, 0.993, 21.127], [-0.904, 7.792, 23.227], [4.347, 7.79, 23.232], [1.76, 6.04, 24.327], [1.759, 2.543, 24.33], [2.909, 7.79, 24.756], [8.22, 5.739, 20.404], [1.76, 9.54, 24.329], [5.753, 2.542, 22.749], [5.716, 0.792, 24.702], [4.406, 7.953, 15.877], [1.187, 6.317, 18.558], [4.42, 3.959, 20.793], [4.202, 2.419, 12.668], [5.746, 4.387, 15.434], [1.564, 1.812, 12.165], [0.202, 6.023, 14.548], [8.964, 10.03, 18.758], [-0.484, 7.838, 18.074], [6.4, 0.27, 18.051], [3.971, 9.859, 19.052], [6.367, 4.111, 17.177], [-0.43, 2.06, 18.653], [5.498, 8.496, 17.384], [2.004, 6.016, 20.725], [1.062, 9.492, 14.778], [7.698, 5.976, 12.682], [9.012, 3.859, 17.194], [1.467, 3.737, 13.96]]}, "run_times": ["melt and quench of 2 cells with the learned potential PET-MAD, 64 runs (162 atoms): 2,706 to 5,179 s each on 4 vCPUs (AMD EPYC, Intel Xeon).", "r²SCAN relaxation, 128 runs (162 atoms): 121 to 1,333 s each on 16 vCPUs (AMD EPYC, Intel Xeon).", "HSE06 single point, 4 runs (162 atoms): 609 to 1,243 s each on 16 vCPUs (AMD EPYC, Intel Xeon)."]}